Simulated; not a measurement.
{"formula": "BaLa2F8", "space_group": "C2/m", "property": "effective masses", "method": {"name": "r²SCAN without spin–orbit coupling or phonons, as the bare bands' conductivity masses, averaged over each edge's carriers at 300 K", "program": "The DFT code and BoltzTraP2 26.3.1"}, "notes": ["A carrier's mass is the harmonic mean over directions.", "The distance to the next band is the least at one k-point, among the states within 0.1 eV of the edge.", "A density-of-states mass gives the effective density of states at 300 K, and can lie under the conductivity mass where a band isn't parabolic.", "Values are capped at 50 mₑ. A heavier mass is only rough, and the interpolation's noise can make it far too light.", "Coordinates of k are in the reciprocal axes of the conventional cell.", "The remaining notes are on the crystal's structure and ground state.", "The gap of a halide in r²SCAN is typically 25 to 35% too narrow, by our tests."], "caution": "Some of these results are doubtful; see the notes after them.", "values": {"electron_mass_mₑ": "over 50", "electron_masses_by_direction_mₑ": {"at 12° from the normal to the ab plane": "over 50", "along b": "over 50", "at 12° from a": "over 50"}, "electron_density_of_states_mass_mₑ": 44, "effective_density_of_conduction_states_at_300_K_per_cm3": 7.2e+21, "conduction_bottom_at": "near k = (0.46, 0, −0.38)", "distance_to_the_next_conduction_band_eV": 0.0, "hole_mass_mₑ": 6.6, "hole_masses_by_direction_mₑ": {"at 3° from the normal to the bc plane": 4.1, "along b": 7.2, "at 3° from c": 14}, "hole_density_of_states_mass_mₑ": 6.4, "effective_density_of_valence_states_at_300_K_per_cm3": 4.1e+20, "valence_top_at": "Γ", "distance_to_the_next_valence_band_eV": 0.08}, "structure": {"cell": {"a": 14.483, "b": 4.06, "c": 6.105, "beta": 113.77}, "sites": [["Ba", "2a", 0, 0, 0], ["La", "4i", 0.327, 0, 0.3266], ["F", "4i", 0.1033, 0, 0.469], ["F", "4i", 0.1795, 0, 0.9505], ["F", "4i", 0.301, 0, 0.6916], ["F", "4i", 0.4722, 0, 0.2429]], "relaxed_in": "r²SCAN", "starting_structure": "a calculated one from the Alexandria database"}, "ground_state": {"method": "r²SCAN", "program": "dft", "energy_above_hull_meV_per_atom": 24, "magnetic_order": "none"}, "notes_on_the_results": {"notes": ["Electrons, whose edge lies at a point near k = (0.46, 0, −0.38): 72 mₑ at 12° from the normal to the ab plane, 93 along b and 180 at 12° from a, with a harmonic mean of 100. Their density-of-states mass, with all bands and valleys, is 43.6 mₑ. At the edge's own wavevector, the next band lies 0.08 eV higher. Among the states within 0.1 eV of the edge, that vertical distance falls to zero.", "HSE06 puts the conduction bottom at Γ, so the electrons' masses may differ from these."], "on_the_method": {"known_error": "We have no test on bands as narrow as its electrons' and holes', whose masses depend strongly on the functional, and whose real carriers often hop as small polarons."}}, "run_times": {"this_property": ["r²SCAN single point with band energies, 3 runs (11 atoms, 60 k-points): from 6 s (bands at 1 k-point) to 17 s (bands at 94 k-points) on 4 vCPUs (AMD EPYC), summing to 32 s.", "r²SCAN single point with band energies, 3 runs (11 atoms, 60 k-points): from 9 s (bands at 295 k-points) to 13 s (bands at 320 k-points) on 16 vCPUs (AMD EPYC), summing to 34 s.", "BoltzTraP2, band interpolation and Boltzmann transport (11 atoms, 20 bands, 365 irreducible k-points): 14 s on 4 vCPUs (AMD EPYC).", "Together these used 12 vCPU-minutes."]}}